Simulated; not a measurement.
{"formula": "CrAsSe3", "space_group": "Pnma", "property": "lattice thermal conductivity", "of": {"temperature_K": 300}, "method": {"name": "the phonons' Boltzmann equation with three-phonon, four-phonon and isotope scattering but none by spins, and wave-like tunnelling between branches, on forces from r²SCAN+rVV10", "program": "The DFT code, phono3py 4.13 and FourPhonon 1.3, with our own scripts for the force constants", "known_error": "In our test of r²SCAN+rVV10 near 300 K on 14 crystals of layers or chains, and none of molecules, it was typically a factor of 1.4 from the measured value, and mostly too high. None of those was a metal or a magnet, or held hydrogen."}, "notes": ["The crystal is taken as perfectly ordered, and any mixing of its elements on one kind of site, as in a solid solution, would usually lower the conductivity, and greatly if their masses differ widely.", "The conductivity is a mean over directions, for the perfect lattice as it is at 0 K, whether or not that survives to this temperature.", "The force constants were fitted to the forces in 70 randomly displaced supercells, with Born charges found by perturbation theory with PBEsol+U, on the crystal as relaxed in that, with a U of 2.8 eV on Cr.", "Across weak bonds the value is the least sure: in three layered crystals, other random supercells moved it by 11 to 24%, and the ratio of the best direction to the worst by up to 37%.", "The forces are those of the ferromagnetic state that was calculated, at 0 K. Heat that the spins carry is left out, and so is their scattering of phonons. That scattering would lower the lattice's part, above all where the spins are disordered. In our test at 300 K, MnF₂, MnO and MnTe, and NiO and Fe₂O₃ with a U, came out at 0.7 to 1.4 times their measured conductivities, but Cr₂O₃ at 3.4 times.", "The strongest bonds set the cubic forces' share, which says little of a loosely held atom.", "The carriers' medians are weighted by the heat that each mode carries, and that of the free path needn't be the product of the other two. These medians follow whichever modes still carry the heat, so more scattering can raise them.", "The carriers' speed along a direction is only its part that way, and the figures that name no direction are of the mean.", "Branches are counted from the lowest at each wavevector.", "The phonons' mesh has 375 wavevectors, and a listed mode's share of the heat is that of all its equivalent wavevectors together. The modes nearest Γ also stand for the longer waves that the mesh misses, so their shares, and those of the lowest frequencies, depend on the mesh.", "Tunnelling between branches is in the conductivity, and is left out of the shares of the heat and of the medians.", "An element's sites are numbered in the order in which the structure lists them.", "The heat capacity and the diffusivity too are the vibrations' alone.", "Wavevectors q are in the reciprocal axes of the conventional cell.", "The remaining notes are on the crystal's structure and ground state.", "Without a U, the gap in r²SCAN+rVV10 of a compound with moments on an open d shell can be several times too narrow.", "r²SCAN+rVV10 can choose the wrong magnetic order, or give one to a crystal that really has none."], "values": {"conductivity_W_per_m_K": 3.2, "conductivity_by_axis_W_per_m_K": {"a": 1.5, "b": 7.2, "c": 0.88}, "isotopically_pure_conductivity_W_per_m_K": 3.2, "conductivity_in_100_nm_grains_W_per_m_K": 2.4, "conductivity_by_axis_within_one_100_nm_grain_W_per_m_K": {"a": 1.0, "b": 5.6, "c": 0.51}, "frequency_below_which_heat_is_carried_in_100_nm_grains_cm-1": {"50%": 67, "90%": 127}, "percent_of_heat_by_the_lowest_three_branches_in_100_nm_grains": 28, "lattice_thermal_diffusivity_mm2_per_s": 1.8, "isochoric_heat_capacity_MJ_per_m3_K": 1.74, "heat_carriers": {"median_free_path_nm": 16, "median_speed_km_per_s": 1.7, "median_lifetime_ps": 9.1, "percent_of_heat_capacity_that_carries_half_the_heat": 2.9}, "heat_carriers_along_the_best_direction": {"median_speed_km_per_s": 1.6, "median_lifetime_ps": 7.7, "percent_of_heat_capacity_that_carries_half_the_heat": 3.4}, "heat_carriers_along_the_worst_direction": {"median_speed_km_per_s": 1.3, "median_lifetime_ps": 32, "percent_of_heat_capacity_that_carries_half_the_heat": 0.11}, "frequency_below_which_heat_is_carried_cm-1": {"50%": 55, "90%": 116}, "percent_of_heat_by_frequency_cm-1": {"0 to 20": 14, "20 to 40": 27, "40 to 60": 12, "60 to 80": 15, "80 to 100": 14, "100 to 120": 8, "120 to 140": 5, "over 140": 5}, "percent_of_heat_by_branch": {"1": 15, "2": 11, "3": 13, "4": 4, "5": 8, "6": 5, "7 to 60": 44}, "modes_that_carry_the_most_heat": [{"branch": 3, "at": "q = (0, 1/15, 0)", "equivalent_wavevectors": 2, "frequency_cm-1": 27, "speed_km_per_s": 4.3, "lifetime_ps": 61, "percent_of_heat": 3.6}, {"branch": 3, "at": "q = (0, 1/15, 1/5)", "equivalent_wavevectors": 4, "frequency_cm-1": 30, "speed_km_per_s": 4.0, "lifetime_ps": 34, "percent_of_heat": 2.8}, {"branch": 5, "at": "q = (1/5, 1/15, 1/5)", "equivalent_wavevectors": 8, "frequency_cm-1": 40, "speed_km_per_s": 3.6, "lifetime_ps": 16, "percent_of_heat": 2.0}, {"branch": 1, "at": "q = (0, 0, 1/5)", "equivalent_wavevectors": 2, "frequency_cm-1": 9, "speed_km_per_s": 1.8, "lifetime_ps": 240, "percent_of_heat": 1.9}, {"branch": 3, "at": "q = (1/5, 0, 0)", "equivalent_wavevectors": 2, "frequency_cm-1": 22, "speed_km_per_s": 2.9, "lifetime_ps": 46, "percent_of_heat": 1.5}, {"branch": 1, "at": "q = (0, 1/15, 0)", "equivalent_wavevectors": 2, "frequency_cm-1": 12, "speed_km_per_s": 2.0, "lifetime_ps": 110, "percent_of_heat": 1.4}, {"branch": 1, "at": "q = (1/5, 1/15, 1/5)", "equivalent_wavevectors": 8, "frequency_cm-1": 19, "speed_km_per_s": 1.9, "lifetime_ps": 38, "percent_of_heat": 1.4}, {"branch": 1, "at": "q = (1/5, 1/15, 0)", "equivalent_wavevectors": 4, "frequency_cm-1": 18, "speed_km_per_s": 1.9, "lifetime_ps": 51, "percent_of_heat": 1.1}], "heat_capacity_weighted_anharmonic_linewidth_percent_of_frequency": 1.3, "cubic_forces_at_classical_thermal_displacements_percent_of_harmonic": 17, "four_phonon_percent_of_heat_carrying_phonons_scattering": 8, "tunnelling_percent_of_conductivity": 3}, "structure": {"cell": {"a": 9.336, "b": 3.676, "c": 13.117}, "sites": [["Cr", "4c", 0.1547, 0.25, 0.0419], ["As", "4c", 0.0491, 0.25, 0.6464], ["Se", "4c", -0.0019, 0.25, 0.8883], ["Se", "4c", 0.1705, 0.25, 0.4797], ["Se", "4c", 0.293, 0.25, 0.2089]], "relaxed_in": "r²SCAN+rVV10", "starting_structure": "a calculated one from the Alexandria database"}, "ground_state": {"method": "r²SCAN+rVV10", "program": "dft", "energy_above_hull_meV_per_atom": 0, "magnetic_order": "ferromagnetic"}, "notes_on_the_results": {"notes": ["The conductivity would be 11% higher without four-phonon scattering, and 8% lower in the relaxation-time approximation.", "Our own correction for the longest sound waves, which phono3py's mesh samples poorly, gives 9% of the conductivity.", "The grains' walls are taken to scatter every phonon. The conductivity in grains includes 0.10 W/(m K) of tunnelling, which was calculated again with the walls' scattering added to the modes' widths. The values by axis within one grain include tunnelling.", "By the fitted force constants, the lowest optical mode at Γ is 33 cm⁻¹, moving the atoms mostly along a, with 63% of its kinetic energy on Se (30% on Se3 and 18% on Se1), 25% on As and 13% on Cr; and the lowest mode of the waves that double the cell, at q = (0, 0, 1/2), is 22 cm⁻¹, moving the atoms mostly along a, with 64% of its kinetic energy on Se (22% on Se3 and 22% on Se1), 21% on As and 14% on Cr. Under 40 cm⁻¹ the fit can be off by tens of cm⁻¹, and can hide a weak instability. A mode can be low because its atoms are heavy, so these shares needn't show which atom is held most loosely.", "A separate calculation of its harmonic spectrum, by frozen waves, found no imaginary mode at its own wavevectors."]}, "run_times": {"this_property": ["Drawing of randomly displaced supercells: 1 s on 4 vCPUs (AMD EPYC).", "r²SCAN+rVV10 single point, 74 runs (spin-polarised): from 46 s (80 atoms, 2×2×2 k-mesh) to 8.4 min (100 atoms, 12 k-points) on 16 vCPUs, summing to 2.4 h.", "PBEsol+U single point, 8 runs (20 atoms, spin-polarised): from 21 s (12 k-points, light settings) to 59 s (20 k-points) on 4 vCPUs (Intel Xeon), summing to 5.0 min.", "PBEsol+U single point (20 atoms, 96 k-points, spin-polarised): 29 s on 16 vCPUs (Intel Xeon).", "PBEsol+U search for the lowest filling of the orbitals, 2 runs (20 atoms, 6 k-points, spin-polarised, light settings): 23 to 24 s each on 4 vCPUs (Intel Xeon).", "PBEsol+U relaxation, 2 runs (20 atoms, spin-polarised): 28 s (84 k-points, 2 steps) and 40 s (48 k-points, 9 steps) on 16 vCPUs (Intel Xeon).", "PBEsol+U single point with band energies, 2 runs (20 atoms, 84 k-points, spin-polarised): 37 s (bands at 17 k-points) and 57 s (bands at 74 k-points) on 16 vCPUs (Intel Xeon).", "PBEsol+U DFPT permittivity and Born charges with their ground state (20 atoms, 84 k-points, 240-point k-mesh for the density and further k-points of its own for the field's response, spin-polarised): 5.0 min on 32 vCPUs (Intel Xeon).", "phono3py and FourPhonon, phonon Boltzmann transport with three-phonon scattering and randomly sampled four-phonon processes, after a fit of force constants to given forces (20 atoms, 375 three-phonon q-points): 3.1 min on 16 vCPUs (AMD EPYC).", "Together these used 43 vCPU-hours."]}}